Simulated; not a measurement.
{"series": "Ions by the loss of X from GeX2, in the gas", "what_changes": "the ligand X", "about": "These values are gathered from the members' own records, and the series may have further members that aren't given here. A pair of members is compared in the methods that have both. The methods disagree on it if two put it in opposite orders, each by more than any stated margin, and it's otherwise too close to tell if one is within that margin. Signs are counted likewise. A percentage is null where the mean size is within the margin. Agreement between methods doesn't show that they're right.", "quantities": [{"quantity": "the threshold at 0 K of dissociative attachment, with the electron on what is lost, in eV", "methods_and_checks": ["A threshold is the least energy that an electron has to bring for the parts at rest, with no barrier or resonance calculated, and a negative one means that the step gives out energy. Single points in PySCF, in a triple-zeta basis with diffuse functions (quadruple zeta for CCSD(T)), on ωB97X-D3(BJ) structures, with a shared spin–orbit shift and, unless the value is vertical, zero-point energy. A member may never have been made. Each ion has the lowest form that any start reached. Other isomers weren't searched for, and may lie lower. Thresholds of attachment aren't checked against measurements."], "members": [{"member": "e⁻ + GeCp2 → GeCp + Cp⁻ (X = Cp)", "ωB97M-V": 0.98, "PBE0-D3(BJ)": 1.01, "r²SCAN-D4": 0.94, "B2GP-PLYP-D3(BJ)": 1.05}, {"member": "e⁻ + Ge(MeCp)2 → Ge(MeCp) + MeCp⁻ (X = MeCp, methylcyclopentadienyl)", "ωB97M-V": 1.1, "PBE0-D3(BJ)": 1.12, "r²SCAN-D4": 1.02, "B2GP-PLYP-D3(BJ)": 1.19}, {"member": "e⁻ + Ge(allyl)2 → Ge(allyl) + allyl⁻ (X = allyl, allyl)", "ωB97M-V": 1.55, "PBE0-D3(BJ)": 1.53, "r²SCAN-D4": 1.44, "B2GP-PLYP-D3(BJ)": 1.6, "CCSD(T)": 1.64}, {"member": "e⁻ + GeH2 → GeH + H⁻ (X = H)", "ωB97M-V": 2.14, "PBE0-D3(BJ)": 2.23, "r²SCAN-D4": 2.17, "B2GP-PLYP-D3(BJ)": 2.33, "CCSD(T)": 2.2}, {"member": "e⁻ + GeMe2 → GeMe + CH3⁻ (X = Me)", "note": "GeMe2 keeps 1 imaginary mode, of up to 65i cm⁻¹, which pushing the atoms that way didn't remove.", "ωB97M-V": 2.68, "PBE0-D3(BJ)": 2.74, "r²SCAN-D4": 2.66, "B2GP-PLYP-D3(BJ)": 2.73, "CCSD(T)": 2.68}, {"member": "e⁻ + GeEt2 → GeEt + C2H5⁻ (X = Et)", "ωB97M-V": 2.78, "PBE0-D3(BJ)": 2.85, "r²SCAN-D4": 2.77, "B2GP-PLYP-D3(BJ)": 2.86, "CCSD(T)": 2.81}, {"member": "e⁻ + Ge(vinyl)2 → Ge(vinyl) + C2H3⁻ (X = vinyl, vinyl)", "ωB97M-V": 2.52, "PBE0-D3(BJ)": 2.63, "r²SCAN-D4": 2.55, "B2GP-PLYP-D3(BJ)": 2.67, "CCSD(T)": 2.58}, {"member": "e⁻ + Ge(SiH3)2 → Ge(SiH3) + SiH3⁻ (X = SiH3, silyl)", "ωB97M-V": 1.05, "PBE0-D3(BJ)": 1.16, "r²SCAN-D4": 1.1, "B2GP-PLYP-D3(BJ)": 1.25, "CCSD(T)": 1.1}, {"member": "e⁻ + GeF2 → GeF + F⁻ (X = F)", "ωB97M-V": 2.3, "PBE0-D3(BJ)": 2.28, "r²SCAN-D4": 2.36, "B2GP-PLYP-D3(BJ)": 2.27, "CCSD(T)": 2.32}, {"member": "e⁻ + GeCl2 → GeCl + Cl⁻ (X = Cl)", "ωB97M-V": 0.48, "PBE0-D3(BJ)": 0.55, "r²SCAN-D4": 0.55, "B2GP-PLYP-D3(BJ)": 0.53, "CCSD(T)": 0.5}, {"member": "e⁻ + GeBr2 → GeBr + Br⁻ (X = Br)", "ωB97M-V": 0.11, "PBE0-D3(BJ)": 0.2, "r²SCAN-D4": 0.19, "B2GP-PLYP-D3(BJ)": 0.2, "CCSD(T)": 0.1}, {"member": "e⁻ + GeI2 → GeI + I⁻ (X = I)", "ωB97M-V": -0.37, "PBE0-D3(BJ)": -0.23, "r²SCAN-D4": -0.27, "B2GP-PLYP-D3(BJ)": -0.2, "CCSD(T)": -0.35}, {"member": "e⁻ + Ge(NH2)2 → Ge(NH2) + NH2⁻ (X = NH2, amido)", "ωB97M-V": 2.93, "PBE0-D3(BJ)": 2.96, "r²SCAN-D4": 2.91, "B2GP-PLYP-D3(BJ)": 2.94, "CCSD(T)": 2.89}, {"member": "e⁻ + Ge(NMe2)2 → Ge(NMe2) + NMe2⁻ (X = NMe2, dimethylamido)", "ωB97M-V": 2.41, "PBE0-D3(BJ)": 2.37, "r²SCAN-D4": 2.28, "B2GP-PLYP-D3(BJ)": 2.47, "CCSD(T)": 2.46}, {"member": "e⁻ + Ge(hmds)2 → Ge(hmds) + hmds⁻ (X = hmds, bis(trimethylsilyl)amido)", "ωB97M-V": 1.0, "PBE0-D3(BJ)": 1.04, "r²SCAN-D4": 0.87, "B2GP-PLYP-D3(BJ)": 1.09}, {"member": "e⁻ + Ge(OH)2 → Ge(OH) + OH⁻ (X = OH, hydroxo)", "ωB97M-V": 2.81, "PBE0-D3(BJ)": 2.83, "r²SCAN-D4": 2.85, "B2GP-PLYP-D3(BJ)": 2.79, "CCSD(T)": 2.79}, {"member": "e⁻ + Ge(OMe)2 → Ge(OMe) + OCH3⁻ (X = OMe, methoxo)", "ωB97M-V": 2.45, "PBE0-D3(BJ)": 2.39, "r²SCAN-D4": 2.39, "B2GP-PLYP-D3(BJ)": 2.5, "CCSD(T)": 2.5}, {"member": "e⁻ + Ge(OEt)2 → Ge(OEt) + OEt⁻ (X = OEt, ethoxo)", "ωB97M-V": 2.34, "PBE0-D3(BJ)": 2.27, "r²SCAN-D4": 2.26, "B2GP-PLYP-D3(BJ)": 2.38, "CCSD(T)": 2.39}, {"member": "e⁻ + Ge(SH)2 → Ge(SH) + SH⁻ (X = SH, sulfanyl)", "ωB97M-V": 0.97, "PBE0-D3(BJ)": 1.08, "r²SCAN-D4": 1.05, "B2GP-PLYP-D3(BJ)": 1.09, "CCSD(T)": 0.99}, {"member": "e⁻ + Ge(OAc)2 → Ge(OAc) + OAc⁻ (X = OAc, acetato)", "ωB97M-V": 1.02, "PBE0-D3(BJ)": 0.94, "r²SCAN-D4": 0.98, "B2GP-PLYP-D3(BJ)": 1.0}, {"member": "e⁻ + Ge(Me-amd)2 → Ge(Me-amd) + Me-amd⁻ (X = Me-amd, N,N'-dimethylacetamidinato)", "ωB97M-V": 1.39, "PBE0-D3(BJ)": 1.36, "r²SCAN-D4": 1.27, "B2GP-PLYP-D3(BJ)": 1.44}, {"member": "e⁻ + Ge(dmae)2 → Ge(dmae) + dmae⁻ (X = dmae, 2-dimethylaminoethoxo)", "ωB97M-V": 2.41, "PBE0-D3(BJ)": 2.27, "r²SCAN-D4": 2.23, "B2GP-PLYP-D3(BJ)": 2.44}, {"member": "e⁻ + Ge(dmamp)2 → Ge(dmamp) + dmamp⁻ (X = dmamp, 1-dimethylamino-2-methyl-2-propoxo)", "ωB97M-V": 2.26, "PBE0-D3(BJ)": 2.11, "r²SCAN-D4": 2.06, "B2GP-PLYP-D3(BJ)": 2.27}], "agreement": {"margin": 0.05, "all methods": {"on_each_member's_sign": {"agree": 23, "disagree": 0}, "on_each_pair's_order": {"agree": 226, "disagree": 7, "too_close_to_tell": 20}}, "PBE0-D3(BJ) against ωB97M-V": {"on_each_member's_sign": {"agree": 23, "disagree": 0}, "on_each_pair's_order": {"agree": 231, "disagree": 1, "too_close_to_tell": 21}, "mean_difference": 0.0165, "mean_absolute_difference_as_percent_of_the_mean_size": 4.0, "mean_absolute_difference_in_changes_between_members_as_percent_of_their_mean_size": 8.7}, "r²SCAN-D4 against ωB97M-V": {"on_each_member's_sign": {"agree": 23, "disagree": 0}, "on_each_pair's_order": {"agree": 229, "disagree": 3, "too_close_to_tell": 21}, "mean_difference": -0.0296, "mean_absolute_difference_as_percent_of_the_mean_size": 4.4, "mean_absolute_difference_in_changes_between_members_as_percent_of_their_mean_size": 9.6}, "B2GP-PLYP-D3(BJ) against ωB97M-V": {"on_each_member's_sign": {"agree": 23, "disagree": 0}, "on_each_pair's_order": {"agree": 235, "disagree": 2, "too_close_to_tell": 16}, "mean_difference": 0.0687, "mean_absolute_difference_as_percent_of_the_mean_size": 4.3, "mean_absolute_difference_in_changes_between_members_as_percent_of_their_mean_size": 6.7}, "CCSD(T) against ωB97M-V": {"on_each_member's_sign": {"agree": 16, "disagree": 0}, "on_each_pair's_order": {"agree": 117, "disagree": 0, "too_close_to_tell": 3}, "mean_difference": 0.0281, "mean_absolute_difference_as_percent_of_the_mean_size": 2.0, "mean_absolute_difference_in_changes_between_members_as_percent_of_their_mean_size": 3.3}}}, {"quantity": "the threshold at 0 K of dissociative ionisation, in eV", "methods_and_checks": ["A threshold is the least energy that an electron has to bring for the parts at rest, with no barrier or resonance calculated, and a negative one means that the step gives out energy. Single points in PySCF, in a triple-zeta basis with diffuse functions (quadruple zeta for CCSD(T)), on ωB97X-D3(BJ) structures, with a shared spin–orbit shift and, unless the value is vertical, zero-point energy. A member may never have been made. Each ion has the lowest form that any start reached. Other isomers weren't searched for, and may lie lower. The check that follows covers only the members that are marked as within it. On 16 measured thresholds of dissociative ionisation (of halomethanes, three hydrides and three carbonyls), ωB97M-V is off by a mean of 0.25 eV (2.1%), which passes the limit of 3% that was set beforehand, as do its trends."], "members": [{"member": "e⁻ + GeCp2 → GeCp⁺ (rearranged) + Cp + 2 e⁻ (X = Cp)", "note": "GeCp⁺ has 2 new Ge–C contacts at a bonding distance (2.24 Å). So this value isn't comparable with an intact ion's.", "ωB97M-V": 7.72, "PBE0-D3(BJ)": 7.8, "r²SCAN-D4": 7.77, "B2GP-PLYP-D3(BJ)": 7.9}, {"member": "e⁻ + Ge(MeCp)2 → Ge(MeCp)⁺ (rearranged) + MeCp + 2 e⁻ (X = MeCp, methylcyclopentadienyl)", "note": "Ge(MeCp)⁺ has 2 new Ge–C contacts at a bonding distance (2.22, 2.25 Å). So this value isn't comparable with an intact ion's.", "ωB97M-V": 7.52, "PBE0-D3(BJ)": 7.58, "r²SCAN-D4": 7.52, "B2GP-PLYP-D3(BJ)": 7.72}, {"member": "e⁻ + Ge(allyl)2 → Ge(allyl)⁺ + allyl + 2 e⁻ (X = allyl, allyl)", "ωB97M-V": 8.57, "PBE0-D3(BJ)": 8.59, "r²SCAN-D4": 8.55, "B2GP-PLYP-D3(BJ)": 8.67, "CCSD(T)": 8.78}, {"member": "e⁻ + GeH2 → GeH⁺ + H + 2 e⁻ (X = H)", "ωB97M-V": 10.58, "PBE0-D3(BJ)": 10.65, "r²SCAN-D4": 10.84, "B2GP-PLYP-D3(BJ)": 10.57, "CCSD(T)": 10.69}, {"member": "e⁻ + GeMe2 → GeMe⁺ + CH3 + 2 e⁻ (X = Me)", "note": "GeMe2 keeps 1 imaginary mode, of up to 65i cm⁻¹, which pushing the atoms that way didn't remove.", "ωB97M-V": 9.63, "PBE0-D3(BJ)": 9.68, "r²SCAN-D4": 9.65, "B2GP-PLYP-D3(BJ)": 9.64, "CCSD(T)": 9.74}, {"member": "e⁻ + GeEt2 → GeEt⁺ + C2H5 + 2 e⁻ (X = Et)", "ωB97M-V": 9.28, "PBE0-D3(BJ)": 9.28, "r²SCAN-D4": 9.22, "B2GP-PLYP-D3(BJ)": 9.34, "CCSD(T)": 9.46}, {"member": "e⁻ + Ge(vinyl)2 → Ge(vinyl)⁺ + C2H3 + 2 e⁻ (X = vinyl, vinyl)", "ωB97M-V": 9.96, "PBE0-D3(BJ)": 10.01, "r²SCAN-D4": 9.96, "B2GP-PLYP-D3(BJ)": 10.07, "CCSD(T)": 10.11}, {"member": "e⁻ + Ge(SiH3)2 → Ge(SiH3)⁺ + SiH3 + 2 e⁻ (X = SiH3, silyl)", "ωB97M-V": 9.94, "PBE0-D3(BJ)": 10.03, "r²SCAN-D4": 10.07, "B2GP-PLYP-D3(BJ)": 9.97, "CCSD(T)": 10.0}, {"member": "e⁻ + GeF2 → GeF⁺ + F + 2 e⁻ (X = F)", "ωB97M-V": 13.06, "PBE0-D3(BJ)": 13.07, "r²SCAN-D4": 13.28, "B2GP-PLYP-D3(BJ)": 13.1, "CCSD(T)": 13.16}, {"member": "e⁻ + GeCl2 → GeCl⁺ + Cl + 2 e⁻ (X = Cl)", "ωB97M-V": 11.38, "PBE0-D3(BJ)": 11.49, "r²SCAN-D4": 11.6, "B2GP-PLYP-D3(BJ)": 11.38, "CCSD(T)": 11.4}, {"member": "e⁻ + GeBr2 → GeBr⁺ + Br + 2 e⁻ (X = Br)", "ωB97M-V": 10.59, "PBE0-D3(BJ)": 10.8, "r²SCAN-D4": 10.91, "B2GP-PLYP-D3(BJ)": 10.69, "CCSD(T)": 10.67}, {"member": "e⁻ + GeI2 → GeI⁺ + I + 2 e⁻ (X = I)", "ωB97M-V": 9.76, "PBE0-D3(BJ)": 9.99, "r²SCAN-D4": 10.03, "B2GP-PLYP-D3(BJ)": 9.86, "CCSD(T)": 9.77}, {"member": "e⁻ + Ge(NH2)2 → Ge(NH2)⁺ + NH2 + 2 e⁻ (X = NH2, amido)", "ωB97M-V": 10.36, "PBE0-D3(BJ)": 10.39, "r²SCAN-D4": 10.42, "B2GP-PLYP-D3(BJ)": 10.39, "CCSD(T)": 10.45}, {"member": "e⁻ + Ge(NMe2)2 → Ge(NMe2)⁺ + NMe2 + 2 e⁻ (X = NMe2, dimethylamido)", "ωB97M-V": 9.27, "PBE0-D3(BJ)": 9.27, "r²SCAN-D4": 9.26, "B2GP-PLYP-D3(BJ)": 9.32, "CCSD(T)": 9.41}, {"member": "e⁻ + Ge(hmds)2 → Ge(hmds)⁺ + hmds + 2 e⁻ (X = hmds, bis(trimethylsilyl)amido)", "ωB97M-V": 9.23, "PBE0-D3(BJ)": 9.13, "r²SCAN-D4": 9.04, "B2GP-PLYP-D3(BJ)": 9.35}, {"member": "e⁻ + Ge(OH)2 → Ge(OH)⁺ + OH + 2 e⁻ (X = OH, hydroxo)", "ωB97M-V": 11.29, "PBE0-D3(BJ)": 11.32, "r²SCAN-D4": 11.43, "B2GP-PLYP-D3(BJ)": 11.35, "CCSD(T)": 11.44}, {"member": "e⁻ + Ge(OMe)2 → Ge(OMe)⁺ + OCH3 + 2 e⁻ (X = OMe, methoxo)", "ωB97M-V": 10.32, "PBE0-D3(BJ)": 10.3, "r²SCAN-D4": 10.34, "B2GP-PLYP-D3(BJ)": 10.41, "CCSD(T)": 10.5}, {"member": "e⁻ + Ge(OEt)2 → Ge(OEt)⁺ + OEt + 2 e⁻ (X = OEt, ethoxo)", "note": "OEt keeps 1 imaginary mode, of up to 64i cm⁻¹, which pushing the atoms that way didn't remove.", "ωB97M-V": 10.2, "PBE0-D3(BJ)": 10.16, "r²SCAN-D4": 10.2, "B2GP-PLYP-D3(BJ)": 10.28, "CCSD(T)": 10.41}, {"member": "e⁻ + Ge(SH)2 → Ge(SH)⁺ + SH + 2 e⁻ (X = SH, sulfanyl)", "ωB97M-V": 10.5, "PBE0-D3(BJ)": 10.66, "r²SCAN-D4": 10.73, "B2GP-PLYP-D3(BJ)": 10.56, "CCSD(T)": 10.58}, {"member": "e⁻ + Ge(OAc)2 → Ge(OAc)⁺ + OAc + 2 e⁻ (X = OAc, acetato)", "ωB97M-V": 10.94, "PBE0-D3(BJ)": 10.76, "r²SCAN-D4": 10.75, "B2GP-PLYP-D3(BJ)": 10.9}, {"member": "e⁻ + Ge(Me-amd)2 → Ge(Me-amd)⁺ + Me-amd + 2 e⁻ (X = Me-amd, N,N'-dimethylacetamidinato)", "ωB97M-V": 8.68, "PBE0-D3(BJ)": 8.68, "r²SCAN-D4": 8.72, "B2GP-PLYP-D3(BJ)": 8.88}, {"member": "e⁻ + Ge(dmae)2 → Ge(dmae)⁺ + dmae + 2 e⁻ (X = dmae, 2-dimethylaminoethoxo)", "ωB97M-V": 9.38, "PBE0-D3(BJ)": 9.16, "r²SCAN-D4": 9.1, "B2GP-PLYP-D3(BJ)": 9.48}, {"member": "e⁻ + Ge(dmamp)2 → Ge(dmamp)⁺ + dmamp + 2 e⁻ (X = dmamp, 1-dimethylamino-2-methyl-2-propoxo)", "ωB97M-V": 9.31, "PBE0-D3(BJ)": 9.04, "r²SCAN-D4": 8.98, "B2GP-PLYP-D3(BJ)": 9.38}], "agreement": {"margin": 0.05, "all methods": {"on_each_member's_sign": {"agree": 23, "disagree": 0}, "on_each_pair's_order": {"agree": 232, "disagree": 8, "too_close_to_tell": 13}}, "PBE0-D3(BJ) against ωB97M-V": {"on_each_member's_sign": {"agree": 23, "disagree": 0}, "on_each_pair's_order": {"agree": 237, "disagree": 3, "too_close_to_tell": 13}, "mean_difference": 0.0161, "mean_absolute_difference_as_percent_of_the_mean_size": 0.9, "mean_absolute_difference_in_changes_between_members_as_percent_of_their_mean_size": 9.8}, "r²SCAN-D4 against ωB97M-V": {"on_each_member's_sign": {"agree": 23, "disagree": 0}, "on_each_pair's_order": {"agree": 237, "disagree": 6, "too_close_to_tell": 10}, "mean_difference": 0.0391, "mean_absolute_difference_as_percent_of_the_mean_size": 1.3, "mean_absolute_difference_in_changes_between_members_as_percent_of_their_mean_size": 14.6}, "B2GP-PLYP-D3(BJ) against ωB97M-V": {"on_each_member's_sign": {"agree": 23, "disagree": 0}, "on_each_pair's_order": {"agree": 242, "disagree": 0, "too_close_to_tell": 11}, "mean_difference": 0.0757, "mean_absolute_difference_as_percent_of_the_mean_size": 0.8, "mean_absolute_difference_in_changes_between_members_as_percent_of_their_mean_size": 5.2}, "CCSD(T) against ωB97M-V": {"on_each_member's_sign": {"agree": 16, "disagree": 0}, "on_each_pair's_order": {"agree": 113, "disagree": 0, "too_close_to_tell": 7}, "mean_difference": 0.117, "mean_absolute_difference_as_percent_of_the_mean_size": 1.1, "mean_absolute_difference_in_changes_between_members_as_percent_of_their_mean_size": 6.4}}}, {"quantity": "the threshold at 0 K of dissociative attachment, with the electron on what remains, in eV", "methods_and_checks": ["A threshold is the least energy that an electron has to bring for the parts at rest, with no barrier or resonance calculated, and a negative one means that the step gives out energy. Single points in PySCF, in a triple-zeta basis with diffuse functions (quadruple zeta for CCSD(T)), on ωB97X-D3(BJ) structures, with a shared spin–orbit shift and, unless the value is vertical, zero-point energy. A member may never have been made. Each ion has the lowest form that any start reached. Other isomers weren't searched for, and may lie lower. Thresholds of attachment aren't checked against measurements."], "members": [{"member": "e⁻ + GeCp2 → GeCp⁻ (rearranged) + Cp (X = Cp)", "note": "GeCp⁻ has 2 stretched or broken Ge–C bonds (2.87 Å). So this value isn't comparable with an intact ion's.", "ωB97M-V": 2.17, "PBE0-D3(BJ)": 2.08, "r²SCAN-D4": 1.88, "B2GP-PLYP-D3(BJ)": 2.28}, {"member": "e⁻ + Ge(MeCp)2 → Ge(MeCp)⁻ (rearranged) + MeCp (X = MeCp, methylcyclopentadienyl)", "note": "Ge(MeCp)⁻ has 2 stretched or broken Ge–C bonds (2.87, 2.88 Å). So this value isn't comparable with an intact ion's.", "ωB97M-V": 2.17, "PBE0-D3(BJ)": 2.06, "r²SCAN-D4": 1.83, "B2GP-PLYP-D3(BJ)": 2.29}, {"member": "e⁻ + Ge(allyl)2 → Ge(allyl)⁻ + allyl (X = allyl, allyl)", "ωB97M-V": 1.4, "PBE0-D3(BJ)": 1.31, "r²SCAN-D4": 1.16, "B2GP-PLYP-D3(BJ)": 1.42, "CCSD(T)": 1.32}, {"member": "e⁻ + GeH2 → GeH⁻ + H (X = H)", "ωB97M-V": 1.84, "PBE0-D3(BJ)": 1.59, "r²SCAN-D4": 1.5, "B2GP-PLYP-D3(BJ)": 1.76, "CCSD(T)": 1.77}, {"member": "e⁻ + GeMe2 → GeMe⁻ + CH3 (X = Me)", "note": "GeMe2 keeps 1 imaginary mode, of up to 65i cm⁻¹, which pushing the atoms that way didn't remove.", "ωB97M-V": 2.02, "PBE0-D3(BJ)": 1.82, "r²SCAN-D4": 1.56, "B2GP-PLYP-D3(BJ)": 1.94, "CCSD(T)": 1.91}, {"member": "e⁻ + GeEt2 → GeEt⁻ + C2H5 (X = Et)", "ωB97M-V": 1.78, "PBE0-D3(BJ)": 1.56, "r²SCAN-D4": 1.3, "B2GP-PLYP-D3(BJ)": 1.72, "CCSD(T)": 1.7}, {"member": "e⁻ + Ge(vinyl)2 → Ge(vinyl)⁻ + C2H3 (X = vinyl, vinyl)", "ωB97M-V": 2.25, "PBE0-D3(BJ)": 2.02, "r²SCAN-D4": 1.76, "B2GP-PLYP-D3(BJ)": 2.28, "CCSD(T)": 2.16}, {"member": "e⁻ + Ge(SiH3)2 → Ge(SiH3)⁻ + SiH3 (X = SiH3, silyl)", "ωB97M-V": 0.93, "PBE0-D3(BJ)": 0.78, "r²SCAN-D4": 0.55, "B2GP-PLYP-D3(BJ)": 0.92, "CCSD(T)": 0.82}, {"member": "e⁻ + GeF2 → GeF⁻ + F (X = F)", "ωB97M-V": 4.73, "PBE0-D3(BJ)": 4.46, "r²SCAN-D4": 4.53, "B2GP-PLYP-D3(BJ)": 4.7, "CCSD(T)": 4.7}, {"member": "e⁻ + GeCl2 → GeCl⁻ + Cl (X = Cl)", "ωB97M-V": 2.85, "PBE0-D3(BJ)": 2.74, "r²SCAN-D4": 2.72, "B2GP-PLYP-D3(BJ)": 2.8, "CCSD(T)": 2.73}, {"member": "e⁻ + GeBr2 → GeBr⁻ + Br (X = Br)", "ωB97M-V": 2.02, "PBE0-D3(BJ)": 2.06, "r²SCAN-D4": 2.04, "B2GP-PLYP-D3(BJ)": 2.11, "CCSD(T)": 1.97}, {"member": "e⁻ + GeI2 → GeI⁻ + I (X = I)", "ωB97M-V": 1.1, "PBE0-D3(BJ)": 1.22, "r²SCAN-D4": 1.14, "B2GP-PLYP-D3(BJ)": 1.28, "CCSD(T)": 1.07}, {"member": "e⁻ + Ge(NH2)2 → Ge(NH2)⁻ + NH2 (X = NH2, amido)", "ωB97M-V": 3.44, "PBE0-D3(BJ)": 3.22, "r²SCAN-D4": 3.1, "B2GP-PLYP-D3(BJ)": 3.43, "CCSD(T)": 3.38}, {"member": "e⁻ + Ge(NMe2)2 → Ge(NMe2)⁻ + NMe2 (X = NMe2, dimethylamido)", "note": "The singlet of Ge(NMe2)⁻ lies too close to its triplet to be sure of its spin.", "ωB97M-V": 2.61, "PBE0-D3(BJ)": 2.38, "r²SCAN-D4": 2.24, "B2GP-PLYP-D3(BJ)": 2.68, "CCSD(T)": 2.65}, {"member": "e⁻ + Ge(hmds)2 → Ge(hmds)⁻ + hmds (X = hmds, bis(trimethylsilyl)amido)", "ωB97M-V": 2.82, "PBE0-D3(BJ)": 2.61, "r²SCAN-D4": 2.36, "B2GP-PLYP-D3(BJ)": 2.94}, {"member": "e⁻ + Ge(OH)2 → Ge(OH)⁻ + OH (X = OH, hydroxo)", "ωB97M-V": 3.98, "PBE0-D3(BJ)": 3.74, "r²SCAN-D4": 3.72, "B2GP-PLYP-D3(BJ)": 3.99, "CCSD(T)": 3.96}, {"member": "e⁻ + Ge(OMe)2 → Ge(OMe)⁻ + OCH3 (X = OMe, methoxo)", "ωB97M-V": 3.3, "PBE0-D3(BJ)": 3.01, "r²SCAN-D4": 2.96, "B2GP-PLYP-D3(BJ)": 3.39, "CCSD(T)": 3.35}, {"member": "e⁻ + Ge(OEt)2 → Ge(OEt)⁻ + OEt (X = OEt, ethoxo)", "note": "OEt keeps 1 imaginary mode, of up to 64i cm⁻¹, which pushing the atoms that way didn't remove.", "ωB97M-V": 3.27, "PBE0-D3(BJ)": 2.99, "r²SCAN-D4": 2.94, "B2GP-PLYP-D3(BJ)": 3.38, "CCSD(T)": 3.36}, {"member": "e⁻ + Ge(SH)2 → Ge(SH)⁻ + SH (X = SH, sulfanyl)", "ωB97M-V": 2.32, "PBE0-D3(BJ)": 2.26, "r²SCAN-D4": 2.19, "B2GP-PLYP-D3(BJ)": 2.34, "CCSD(T)": 2.24}, {"member": "e⁻ + Ge(OAc)2 → Ge(OAc)⁻ (rearranged) + OAc (X = OAc, acetato)", "note": "Ge(OAc)⁻ has 1 stretched or broken Ge–O bond (4.10 Å). So this value isn't comparable with an intact ion's.", "ωB97M-V": 3.58, "PBE0-D3(BJ)": 3.18, "r²SCAN-D4": 3.04, "B2GP-PLYP-D3(BJ)": 3.45}, {"member": "e⁻ + Ge(Me-amd)2 → Ge(Me-amd)⁻ (rearranged) + Me-amd (X = Me-amd, N,N'-dimethylacetamidinato)", "note": "Ge(Me-amd)⁻ has 1 stretched or broken Ge–N bond (4.23 Å). So this value isn't comparable with an intact ion's.", "ωB97M-V": 3.1, "PBE0-D3(BJ)": 2.93, "r²SCAN-D4": 2.78, "B2GP-PLYP-D3(BJ)": 3.26}, {"member": "e⁻ + Ge(dmae)2 → Ge(dmae)⁻ (rearranged) + dmae (X = dmae, 2-dimethylaminoethoxo)", "note": "Ge(dmae)⁻ has 1 stretched or broken Ge–N bond (4.87 Å). So this value isn't comparable with an intact ion's.", "ωB97M-V": 4.02, "PBE0-D3(BJ)": 3.66, "r²SCAN-D4": 3.48, "B2GP-PLYP-D3(BJ)": 4.21}, {"member": "e⁻ + Ge(dmamp)2 → Ge(dmamp)⁻ (rearranged) + dmamp (X = dmamp, 1-dimethylamino-2-methyl-2-propoxo)", "note": "Ge(dmamp)⁻ has 1 stretched or broken Ge–N bond (4.86 Å). So this value isn't comparable with an intact ion's.", "ωB97M-V": 4.06, "PBE0-D3(BJ)": 3.67, "r²SCAN-D4": 3.48, "B2GP-PLYP-D3(BJ)": 4.25}], "agreement": {"margin": 0.05, "all methods": {"on_each_member's_sign": {"agree": 23, "disagree": 0}, "on_each_pair's_order": {"agree": 234, "disagree": 9, "too_close_to_tell": 10}}, "PBE0-D3(BJ) against ωB97M-V": {"on_each_member's_sign": {"agree": 23, "disagree": 0}, "on_each_pair's_order": {"agree": 239, "disagree": 2, "too_close_to_tell": 12}, "mean_difference": -0.192, "mean_absolute_difference_as_percent_of_the_mean_size": 7.7, "mean_absolute_difference_in_changes_between_members_as_percent_of_their_mean_size": 12.1}, "r²SCAN-D4 against ωB97M-V": {"on_each_member's_sign": {"agree": 23, "disagree": 0}, "on_each_pair's_order": {"agree": 238, "disagree": 7, "too_close_to_tell": 8}, "mean_difference": -0.326, "mean_absolute_difference_as_percent_of_the_mean_size": 12.3, "mean_absolute_difference_in_changes_between_members_as_percent_of_their_mean_size": 16.0}, "B2GP-PLYP-D3(BJ) against ωB97M-V": {"on_each_member's_sign": {"agree": 23, "disagree": 0}, "on_each_pair's_order": {"agree": 240, "disagree": 0, "too_close_to_tell": 13}, "mean_difference": 0.0461, "mean_absolute_difference_as_percent_of_the_mean_size": 3.2, "mean_absolute_difference_in_changes_between_members_as_percent_of_their_mean_size": 9.4}, "CCSD(T) against ωB97M-V": {"on_each_member's_sign": {"agree": 16, "disagree": 0}, "on_each_pair's_order": {"agree": 116, "disagree": 0, "too_close_to_tell": 4}, "mean_difference": -0.0469, "mean_absolute_difference_as_percent_of_the_mean_size": 2.8, "mean_absolute_difference_in_changes_between_members_as_percent_of_their_mean_size": 5.6}}}]}